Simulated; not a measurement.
{"formula": "BaRu2Xe5F22", "space_group": "Fmmm", "property": "shifts of the vibrations at Γ with pressure", "method": {"name": "harmonic modes at Γ, from force constants by displacements in r²SCAN, in cells with 2% less and more volume, with the shape and atoms relaxed, in the same magnetic order", "program": "The DFT code, with our own scripts for the modes and their slopes", "known_error": "We haven't tested a magnet's slopes against measurement, but in 14 insulators without moments, half of 62 measured slopes, all under 10 cm⁻¹ per GPa, were met within 0.4."}, "notes": ["A Grüneisen parameter is −d ln ν/d ln V, and a slope is that times the frequency over the bulk modulus, both at zero pressure and 0 K.", "Under 50 cm⁻¹ neither a Grüneisen parameter nor a slope counts as a value, since a small error in the forces can change them much.", "In our tests, two codes' Grüneisen parameters differed by up to 0.15 for lines above 170 cm⁻¹, and mostly by up to 0.4 for those from 90 to 150, and none under 90 was compared. For a line near 90 cm⁻¹ that pressure softens fast, they were −5.9 and −4.4.", "Polar modes are taken at their transverse frequencies.", "Wavevectors q are in the reciprocal axes of the conventional cell.", "The values leave out spin–orbit coupling.", "The remaining notes are on the crystal's structure and ground state.", "The magnetic orders were compared without spin–orbit coupling, which is strong on Ru, and can change which is lowest.", "r²SCAN can choose the wrong magnetic order, or give one to a crystal that really has none."], "caution": "Some of these results are doubtful; see the notes after them.", "structure": {"cell": {"a": 12.15, "b": 13.731, "c": 13.65}, "sites": [["Ba", "4a", 0, 0, 0], ["Ru", "8d", 0.25, 0, 0.25], ["Xe", "4b", 0, 0, 0.5], ["Xe", "8c", 0, 0.25, 0.25], ["Xe", "8e", 0.25, 0.25, 0], ["F", "8h", 0, 0.3539, 0], ["F", "16m", 0, 0.1784, 0.121], ["F", "16n", 0.1232, 0, 0.1717], ["F", "16o", 0.1857, 0.1149, 0], ["F", "32p", 0.1862, 0.0961, 0.3279]], "relaxed_in": "r²SCAN", "starting_structure": "a calculated one from the Materials Project"}, "values": {"highest_mode_slope_cm-1_per_GPa": 2.5, "highest_mode_gruneisen_parameter": 0.07, "least_gruneisen_parameter_of_modes_from_50_cm-1": -0.01, "modes": [{"frequency_cm-1": 15, "symmetry": "B3g", "allowed_in": "Raman", "gruneisen_parameter": null, "slope_cm-1_per_GPa": null, "kinetic_energy_and_motion": "F 100%; turns RuF₆ groups"}, {"frequency_cm-1": 20, "symmetry": "B1u", "allowed_in": "infrared", "gruneisen_parameter": null, "slope_cm-1_per_GPa": null, "kinetic_energy_and_motion": "Xe 69%, F 26%; shifts XeF₂ groups"}, {"frequency_cm-1": 23, "symmetry": "B2u", "allowed_in": "infrared", "gruneisen_parameter": null, "slope_cm-1_per_GPa": null, "kinetic_energy_and_motion": "Xe 72%, F 25%; shifts XeF₂ groups"}, {"frequency_cm-1": 25, "symmetry": "B1g", "allowed_in": "Raman", "gruneisen_parameter": null, "slope_cm-1_per_GPa": null, "kinetic_energy_and_motion": "F 100%; turns RuF₆ groups"}, {"frequency_cm-1": 32, "symmetry": "B3u", "allowed_in": "infrared", "gruneisen_parameter": null, "slope_cm-1_per_GPa": null, "kinetic_energy_and_motion": "F 44%, Ru 30%, Xe 26%; shifts RuF₆ groups"}, {"frequency_cm-1": 33, "symmetry": "Au", "allowed_in": "neither Raman nor infrared", "gruneisen_parameter": null, "slope_cm-1_per_GPa": null, "kinetic_energy_and_motion": "F 38%, Xe 36%, Ru 26%"}, {"frequency_cm-1": 35, "symmetry": "B2u", "allowed_in": "infrared", "gruneisen_parameter": null, "slope_cm-1_per_GPa": null, "kinetic_energy_and_motion": "Xe 53%, Ba 33%; shifts XeF₂ groups"}, {"frequency_cm-1": 36, "symmetry": "B1u", "allowed_in": "infrared", "gruneisen_parameter": null, "slope_cm-1_per_GPa": null, "kinetic_energy_and_motion": "Xe 54%, F 30%; shifts XeF₂ groups"}, {"frequency_cm-1": 38, "symmetry": "B3u", "allowed_in": "infrared", "gruneisen_parameter": null, "slope_cm-1_per_GPa": null, "kinetic_energy_and_motion": "Xe 72%, F 19%; shifts XeF₂ groups"}, {"frequency_cm-1": 38, "symmetry": "B1u", "allowed_in": "infrared", "gruneisen_parameter": null, "slope_cm-1_per_GPa": null, "kinetic_energy_and_motion": "Xe 40%, F 33%, Ru 22%"}, {"frequency_cm-1": 40, "symmetry": "B3g", "allowed_in": "Raman", "gruneisen_parameter": null, "slope_cm-1_per_GPa": null, "kinetic_energy_and_motion": "F 100%; turns XeF₂ groups"}, {"frequency_cm-1": 47, "symmetry": "Au", "allowed_in": "neither Raman nor infrared", "gruneisen_parameter": null, "slope_cm-1_per_GPa": null, "kinetic_energy_and_motion": "Xe 74%, F 22%; shifts XeF₂ groups"}, {"frequency_cm-1": 50, "symmetry": "B3u", "allowed_in": "infrared", "gruneisen_parameter": null, "slope_cm-1_per_GPa": null, "kinetic_energy_and_motion": "Xe 58%, F 20%, Ba 16%; shifts XeF₂ groups"}, {"frequency_cm-1": 52, "symmetry": "B1g", "allowed_in": "Raman", "gruneisen_parameter": 2.2, "slope_cm-1_per_GPa": 6.7, "kinetic_energy_and_motion": "F 100%; turns XeF₂ groups"}, {"frequency_cm-1": 54, "symmetry": "B2u", "allowed_in": "infrared", "gruneisen_parameter": 2.6, "slope_cm-1_per_GPa": 7.8, "kinetic_energy_and_motion": "Xe 62%, F 25%; shifts XeF₂ groups"}, {"frequency_cm-1": 60, "symmetry": "B2g", "allowed_in": "Raman", "gruneisen_parameter": 2.5, "slope_cm-1_per_GPa": 8.3, "kinetic_energy_and_motion": "F 100%; turns XeF₂ groups"}, {"frequency_cm-1": 61, "symmetry": "B2u", "allowed_in": "infrared", "gruneisen_parameter": 1.9, "slope_cm-1_per_GPa": 6.4, "kinetic_energy_and_motion": "Xe 67%, F 22%; shifts XeF₂ groups"}, {"frequency_cm-1": 67, "symmetry": "B1u", "allowed_in": "infrared", "gruneisen_parameter": 2.6, "slope_cm-1_per_GPa": 10.0, "kinetic_energy_and_motion": "Xe 63%, F 25%; shifts XeF₂ groups"}, {"frequency_cm-1": 67, "symmetry": "B1u", "allowed_in": "infrared", "gruneisen_parameter": 2.3, "slope_cm-1_per_GPa": 8.7, "kinetic_energy_and_motion": "Ba 45%, Xe 43%"}, {"frequency_cm-1": 68, "symmetry": "B3g", "allowed_in": "Raman", "gruneisen_parameter": 2.0, "slope_cm-1_per_GPa": 7.8, "kinetic_energy_and_motion": "F 100%; turns RuF₆ groups"}, {"frequency_cm-1": 69, "symmetry": "B3u", "allowed_in": "infrared", "gruneisen_parameter": 2.2, "slope_cm-1_per_GPa": 8.7, "kinetic_energy_and_motion": "Xe 76%, F 20%; shifts XeF₂ groups"}, {"frequency_cm-1": 75, "symmetry": "B2u", "allowed_in": "infrared", "gruneisen_parameter": 2.6, "slope_cm-1_per_GPa": 11.2, "kinetic_energy_and_motion": "Xe 57%, F 27%; shifts XeF₂ groups"}, {"frequency_cm-1": 77, "symmetry": "Au", "allowed_in": "neither Raman nor infrared", "gruneisen_parameter": 2.0, "slope_cm-1_per_GPa": 8.8, "kinetic_energy_and_motion": "Xe 55%, F 28%, Ru 17%; shifts XeF₂ groups"}, {"frequency_cm-1": 79, "symmetry": "B1g", "allowed_in": "Raman", "gruneisen_parameter": 1.2, "slope_cm-1_per_GPa": 5.2, "kinetic_energy_and_motion": "F 100%; turns RuF₆ groups"}, {"frequency_cm-1": 80, "symmetry": "B3u", "allowed_in": "infrared", "gruneisen_parameter": 3.5, "slope_cm-1_per_GPa": 15.7, "kinetic_energy_and_motion": "F 36%, Ru 31%, Xe 29%; shifts RuF₆ groups"}, {"frequency_cm-1": 85, "symmetry": "Ag", "allowed_in": "Raman", "gruneisen_parameter": 2.1, "slope_cm-1_per_GPa": 10.1, "kinetic_energy_and_motion": "F 100%; turns RuF₆ groups"}, {"frequency_cm-1": 85, "symmetry": "B1g", "allowed_in": "Raman", "gruneisen_parameter": 2.6, "slope_cm-1_per_GPa": 12.4, "kinetic_energy_and_motion": "F 100%; turns XeF₂ groups"}, {"frequency_cm-1": 87, "symmetry": "B2g", "allowed_in": "Raman", "gruneisen_parameter": 1.7, "slope_cm-1_per_GPa": 8.1, "kinetic_energy_and_motion": "F 100%; turns RuF₆ groups"}, {"frequency_cm-1": 89, "symmetry": "B2u", "allowed_in": "infrared", "gruneisen_parameter": 2.8, "slope_cm-1_per_GPa": 13.9, "kinetic_energy_and_motion": "Ba 46%, Xe 41%"}, {"frequency_cm-1": 102, "symmetry": "B1u", "allowed_in": "infrared", "gruneisen_parameter": 3.9, "slope_cm-1_per_GPa": 22.2, "kinetic_energy_and_motion": "Ba 36%, F 30%, Ru 22%"}, {"frequency_cm-1": 108, "symmetry": "B3u", "allowed_in": "infrared", "gruneisen_parameter": 3.1, "slope_cm-1_per_GPa": 19.2, "kinetic_energy_and_motion": "Ba 63%, Xe 16%"}, {"frequency_cm-1": 114, "symmetry": "Ag", "allowed_in": "Raman", "gruneisen_parameter": 2.5, "slope_cm-1_per_GPa": 16.5, "kinetic_energy_and_motion": "F 100%; turns XeF₂ groups"}, {"frequency_cm-1": 121, "symmetry": "B3g", "allowed_in": "Raman", "gruneisen_parameter": 1.9, "slope_cm-1_per_GPa": 12.8, "kinetic_energy_and_motion": "F 100%; turns XeF₂ groups"}, {"frequency_cm-1": 128, "symmetry": "B3g", "allowed_in": "Raman", "gruneisen_parameter": 2.5, "slope_cm-1_per_GPa": 18.0, "kinetic_energy_and_motion": "F 100%; turns XeF₂ groups"}, {"frequency_cm-1": 130, "symmetry": "Ag", "allowed_in": "Raman", "gruneisen_parameter": 2.2, "slope_cm-1_per_GPa": 16.1, "kinetic_energy_and_motion": "F 100%; turns XeF₂ groups"}, {"frequency_cm-1": 133, "symmetry": "B2g", "allowed_in": "Raman", "gruneisen_parameter": 1.3, "slope_cm-1_per_GPa": 10.1, "kinetic_energy_and_motion": "F 100%; turns XeF₂ groups"}, {"frequency_cm-1": 137, "symmetry": "B1g", "allowed_in": "Raman", "gruneisen_parameter": 1.7, "slope_cm-1_per_GPa": 12.8, "kinetic_energy_and_motion": "F 100%; turns XeF₂ groups"}, {"frequency_cm-1": 194, "symmetry": "Au", "allowed_in": "neither Raman nor infrared", "gruneisen_parameter": 0.04, "slope_cm-1_per_GPa": 0.5, "kinetic_energy_and_motion": "F 93%; bends RuF₆ groups"}, {"frequency_cm-1": 197, "symmetry": "B2u", "allowed_in": "infrared", "gruneisen_parameter": 0.02, "slope_cm-1_per_GPa": 0.2, "kinetic_energy_and_motion": "F 97%; bends RuF₆ groups"}, {"frequency_cm-1": 198, "symmetry": "Au", "allowed_in": "neither Raman nor infrared", "gruneisen_parameter": 0.11, "slope_cm-1_per_GPa": 1.2, "kinetic_energy_and_motion": "F 85%, Xe 15%; bends XeF₂ groups"}, {"frequency_cm-1": 200, "symmetry": "B3u", "allowed_in": "infrared", "gruneisen_parameter": 0.05, "slope_cm-1_per_GPa": 0.6, "kinetic_energy_and_motion": "F 94%; bends RuF₆ groups"}, {"frequency_cm-1": 200, "symmetry": "B1u", "allowed_in": "infrared", "gruneisen_parameter": 0.21, "slope_cm-1_per_GPa": 2.4, "kinetic_energy_and_motion": "F 92%; bends RuF₆ groups"}, {"frequency_cm-1": 203, "symmetry": "B3u", "allowed_in": "infrared", "gruneisen_parameter": 0.18, "slope_cm-1_per_GPa": 2.1, "kinetic_energy_and_motion": "F 82%, Xe 17%; bends XeF₂ groups"}, {"frequency_cm-1": 205, "symmetry": "B1u", "allowed_in": "infrared", "gruneisen_parameter": 0.01, "slope_cm-1_per_GPa": 0.1, "kinetic_energy_and_motion": "F 81%, Xe 18%; bends XeF₂ groups"}, {"frequency_cm-1": 206, "symmetry": "B2u", "allowed_in": "infrared", "gruneisen_parameter": 0.49, "slope_cm-1_per_GPa": 5.7, "kinetic_energy_and_motion": "F 95%; bends RuF₆ groups"}, {"frequency_cm-1": 210, "symmetry": "Au", "allowed_in": "neither Raman nor infrared", "gruneisen_parameter": 0.31, "slope_cm-1_per_GPa": 3.6, "kinetic_energy_and_motion": "F 95%; bends RuF₆ groups"}, {"frequency_cm-1": 216, "symmetry": "B3u", "allowed_in": "infrared", "gruneisen_parameter": 0.31, "slope_cm-1_per_GPa": 3.8, "kinetic_energy_and_motion": "F 82%, Xe 18%; bends XeF₂ groups"}, {"frequency_cm-1": 223, "symmetry": "B1u", "allowed_in": "infrared", "gruneisen_parameter": 0.37, "slope_cm-1_per_GPa": 4.7, "kinetic_energy_and_motion": "F 86%; bends XeF₂ groups"}, {"frequency_cm-1": 225, "symmetry": "B2u", "allowed_in": "infrared", "gruneisen_parameter": 0.56, "slope_cm-1_per_GPa": 7.1, "kinetic_energy_and_motion": "F 87%; bends XeF₂ groups"}, {"frequency_cm-1": 225, "symmetry": "B1u", "allowed_in": "infrared", "gruneisen_parameter": 0.62, "slope_cm-1_per_GPa": 7.8, "kinetic_energy_and_motion": "F 85%; bends XeF₂ groups"}, {"frequency_cm-1": 231, "symmetry": "B2u", "allowed_in": "infrared", "gruneisen_parameter": 0.67, "slope_cm-1_per_GPa": 8.7, "kinetic_energy_and_motion": "F 88%; bends XeF₂ groups"}, {"frequency_cm-1": 232, "symmetry": "B3u", "allowed_in": "infrared", "gruneisen_parameter": 0.46, "slope_cm-1_per_GPa": 6.1, "kinetic_energy_and_motion": "F 85%; bends XeF₂ groups"}, {"frequency_cm-1": 240, "symmetry": "Au", "allowed_in": "neither Raman nor infrared", "gruneisen_parameter": 0.85, "slope_cm-1_per_GPa": 11.5, "kinetic_energy_and_motion": "F 91%; bends XeF₂ groups"}, {"frequency_cm-1": 249, "symmetry": "B2g", "allowed_in": "Raman", "gruneisen_parameter": 0.04, "slope_cm-1_per_GPa": 0.6, "kinetic_energy_and_motion": "F 100%; bends RuF₆ groups"}, {"frequency_cm-1": 253, "symmetry": "Ag", "allowed_in": "Raman", "gruneisen_parameter": 0.07, "slope_cm-1_per_GPa": 1.1, "kinetic_energy_and_motion": "F 100%; bends RuF₆ groups"}, {"frequency_cm-1": 258, "symmetry": "B1g", "allowed_in": "Raman", "gruneisen_parameter": 0.27, "slope_cm-1_per_GPa": 3.9, "kinetic_energy_and_motion": "F 100%; bends RuF₆ groups"}, {"frequency_cm-1": 259, "symmetry": "B2g", "allowed_in": "Raman", "gruneisen_parameter": 0.41, "slope_cm-1_per_GPa": 6.0, "kinetic_energy_and_motion": "F 100%; bends RuF₆ groups"}, {"frequency_cm-1": 262, "symmetry": "B3g", "allowed_in": "Raman", "gruneisen_parameter": 0.38, "slope_cm-1_per_GPa": 5.6, "kinetic_energy_and_motion": "F 100%; bends RuF₆ groups"}, {"frequency_cm-1": 262, "symmetry": "Ag", "allowed_in": "Raman", "gruneisen_parameter": 0.4, "slope_cm-1_per_GPa": 5.9, "kinetic_energy_and_motion": "F 100%; bends RuF₆ groups"}, {"frequency_cm-1": 276, "symmetry": "B3u", "allowed_in": "infrared", "gruneisen_parameter": 0.0, "slope_cm-1_per_GPa": -0.1, "kinetic_energy_and_motion": "F 78%, Ru 21%; bends RuF₆ groups"}, {"frequency_cm-1": 280, "symmetry": "B1u", "allowed_in": "infrared", "gruneisen_parameter": 0.17, "slope_cm-1_per_GPa": 2.7, "kinetic_energy_and_motion": "F 80%, Ru 19%; bends RuF₆ groups"}, {"frequency_cm-1": 280, "symmetry": "B2u", "allowed_in": "infrared", "gruneisen_parameter": 0.12, "slope_cm-1_per_GPa": 1.8, "kinetic_energy_and_motion": "F 78%, Ru 22%; bends RuF₆ groups"}, {"frequency_cm-1": 281, "symmetry": "Au", "allowed_in": "neither Raman nor infrared", "gruneisen_parameter": 0.05, "slope_cm-1_per_GPa": 0.8, "kinetic_energy_and_motion": "F 78%, Ru 21%; bends RuF₆ groups"}, {"frequency_cm-1": 289, "symmetry": "B3u", "allowed_in": "infrared", "gruneisen_parameter": 0.38, "slope_cm-1_per_GPa": 6.2, "kinetic_energy_and_motion": "F 77%, Ru 23%; bends RuF₆ groups"}, {"frequency_cm-1": 292, "symmetry": "B1u", "allowed_in": "infrared", "gruneisen_parameter": 0.42, "slope_cm-1_per_GPa": 6.9, "kinetic_energy_and_motion": "F 78%, Ru 22%; bends RuF₆ groups"}, {"frequency_cm-1": 461, "symmetry": "B2u", "allowed_in": "infrared", "gruneisen_parameter": 0.14, "slope_cm-1_per_GPa": 3.7, "kinetic_energy_and_motion": "F 77%, Xe 23%; stretches Xe–F antisymmetrically"}, {"frequency_cm-1": 478, "symmetry": "B1u", "allowed_in": "infrared", "gruneisen_parameter": -0.01, "slope_cm-1_per_GPa": -0.2, "kinetic_energy_and_motion": "F 76%, Xe 24%; stretches Xe–F antisymmetrically"}, {"frequency_cm-1": 487, "symmetry": "B3u", "allowed_in": "infrared", "gruneisen_parameter": 0.27, "slope_cm-1_per_GPa": 7.4, "kinetic_energy_and_motion": "F 77%, Xe 22%; stretches Xe–F antisymmetrically"}, {"frequency_cm-1": 493, "symmetry": "B3g", "allowed_in": "Raman", "gruneisen_parameter": 0.1, "slope_cm-1_per_GPa": 2.7, "kinetic_energy_and_motion": "F 100%; stretches Xe–F symmetrically"}, {"frequency_cm-1": 495, "symmetry": "Ag", "allowed_in": "Raman", "gruneisen_parameter": 0.13, "slope_cm-1_per_GPa": 3.6, "kinetic_energy_and_motion": "F 100%; stretches Xe–F symmetrically"}, {"frequency_cm-1": 499, "symmetry": "B2u", "allowed_in": "infrared", "gruneisen_parameter": 0.05, "slope_cm-1_per_GPa": 1.4, "kinetic_energy_and_motion": "F 77%, Xe 23%; stretches Xe–F antisymmetrically"}, {"frequency_cm-1": 502, "symmetry": "Ag", "allowed_in": "Raman", "gruneisen_parameter": 0.25, "slope_cm-1_per_GPa": 7.1, "kinetic_energy_and_motion": "F 100%; stretches Xe–F symmetrically"}, {"frequency_cm-1": 503, "symmetry": "B1g", "allowed_in": "Raman", "gruneisen_parameter": 0.23, "slope_cm-1_per_GPa": 6.6, "kinetic_energy_and_motion": "F 100%; stretches Xe–F symmetrically"}, {"frequency_cm-1": 508, "symmetry": "Ag", "allowed_in": "Raman", "gruneisen_parameter": 0.27, "slope_cm-1_per_GPa": 7.8, "kinetic_energy_and_motion": "F 100%; stretches Xe–F symmetrically"}, {"frequency_cm-1": 526, "symmetry": "B2u", "allowed_in": "infrared", "gruneisen_parameter": 0.16, "slope_cm-1_per_GPa": 4.7, "kinetic_energy_and_motion": "F 77%, Xe 22%; stretches Xe–F antisymmetrically"}, {"frequency_cm-1": 569, "symmetry": "B2g", "allowed_in": "Raman", "gruneisen_parameter": 0.32, "slope_cm-1_per_GPa": 10.3, "kinetic_energy_and_motion": "F 100%; stretches Ru–F antisymmetrically"}, {"frequency_cm-1": 585, "symmetry": "B3g", "allowed_in": "Raman", "gruneisen_parameter": 0.12, "slope_cm-1_per_GPa": 4.0, "kinetic_energy_and_motion": "F 100%; stretches Ru–F antisymmetrically"}, {"frequency_cm-1": 586, "symmetry": "Ag", "allowed_in": "Raman", "gruneisen_parameter": 0.38, "slope_cm-1_per_GPa": 12.5, "kinetic_energy_and_motion": "F 100%; stretches Ru–F antisymmetrically"}, {"frequency_cm-1": 586, "symmetry": "B1g", "allowed_in": "Raman", "gruneisen_parameter": 0.12, "slope_cm-1_per_GPa": 4.1, "kinetic_energy_and_motion": "F 100%; stretches Ru–F antisymmetrically"}, {"frequency_cm-1": 616, "symmetry": "B3u", "allowed_in": "infrared", "gruneisen_parameter": 0.27, "slope_cm-1_per_GPa": 9.6, "kinetic_energy_and_motion": "F 70%, Ru 30%; stretches Ru–F antisymmetrically"}, {"frequency_cm-1": 637, "symmetry": "B1u", "allowed_in": "infrared", "gruneisen_parameter": 0.39, "slope_cm-1_per_GPa": 14.2, "kinetic_energy_and_motion": "F 71%, Ru 29%; stretches Ru–F antisymmetrically"}, {"frequency_cm-1": 652, "symmetry": "B2g", "allowed_in": "Raman", "gruneisen_parameter": 0.16, "slope_cm-1_per_GPa": 5.8, "kinetic_energy_and_motion": "F 100%; stretches Ru–F symmetrically"}, {"frequency_cm-1": 653, "symmetry": "Ag", "allowed_in": "Raman", "gruneisen_parameter": 0.18, "slope_cm-1_per_GPa": 6.6, "kinetic_energy_and_motion": "F 100%; stretches Ru–F symmetrically"}, {"frequency_cm-1": 655, "symmetry": "B3u", "allowed_in": "infrared", "gruneisen_parameter": 0.05, "slope_cm-1_per_GPa": 2.0, "kinetic_energy_and_motion": "F 70%, Ru 30%; stretches Ru–F antisymmetrically"}, {"frequency_cm-1": 655, "symmetry": "B1u", "allowed_in": "infrared", "gruneisen_parameter": 0.08, "slope_cm-1_per_GPa": 2.9, "kinetic_energy_and_motion": "F 70%, Ru 30%; stretches Ru–F antisymmetrically"}, {"frequency_cm-1": 656, "symmetry": "B2u", "allowed_in": "infrared", "gruneisen_parameter": 0.08, "slope_cm-1_per_GPa": 2.8, "kinetic_energy_and_motion": "F 70%, Ru 30%; stretches Ru–F antisymmetrically"}, {"frequency_cm-1": 657, "symmetry": "Au", "allowed_in": "neither Raman nor infrared", "gruneisen_parameter": 0.07, "slope_cm-1_per_GPa": 2.5, "kinetic_energy_and_motion": "F 70%, Ru 30%; stretches Ru–F antisymmetrically"}], "bulk_modulus_GPa": 18, "percent_change_of_axes_for_1_percent_of_volume": {"a": 0.51, "b": 0.3, "c": 0.19}}, "ground_state": {"method": "r²SCAN", "program": "dft", "energy_above_hull_meV_per_atom": 0, "magnetic_order": "ferromagnetic", "kind_of_order_is_decided_in_this_method": false}, "notes_on_the_results": {"notes": ["The lowest frequency is too near zero to tell whether the crystal would distort, since for such a vibration a real one under 20 cm⁻¹ can't be told from an imaginary one.", "Its harmonic spectrum, by frozen waves, leaves it unsettled whether any mode is imaginary. The lowest came out at 12i cm⁻¹ at the zone-boundary point q = (1, 0, 0).", "The remaining notes are on the crystal's structure and ground state.", "The magnetic order is undecided, since the lowest states are too close to rank with confidence.", "The gap depends on the order: in r²SCAN and on the same k-points, another state, with opposed spins and no net moment, has a gap that is 0.06 eV wider.", "Without a U, the gap in r²SCAN of a compound with moments on an open d shell can be several times too narrow."]}, "run_times": {"this_property": ["r²SCAN relaxation in a fixed cell, 6 runs (30 atoms, 4×4×4 k-mesh, spin-polarised): from 27 s (1 step) to 52 s (4 steps) on 16 vCPUs (AMD EPYC), summing to 4.1 min.", "r²SCAN finite-difference Γ-point phonons with their ground state, 3 runs (30 atoms, 3×3×3 k-mesh, spin-polarised): 6.4 to 12 min each on 16 vCPUs, summing to 28 min.", "Together these used 8.6 vCPU-hours."]}}